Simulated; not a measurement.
{"material": "amorphous Ti₂Y₂O₇ on Si", "family": "amorphous insulators on silicon, germanium and other cubic channels", "design": {"channel": "Si", "host": "Ti", "guest": "Y", "share": 0.5, "nitrogen": 0}, "what": "one periodic stack of amorphous Ti₂Y₂O₇ and Si(001), with two interfaces", "formula": "Ti20Y20O86Si88", "method": "A stack is periodic, with two abrupt interfaces on Si(001), and has no native oxide, interlayer, hydrogen or fixed charge. The insulator has just enough extra anions to take the electrons of the faces' cut bonds. The insulator was melted and quenched between the faces by the learned potential PET-MAD, with every mass set to 25 u, under restraints that keep the channel whole, its back bonds free of anions, the anions apart and the film unpolarised. Then r²SCAN relaxed it for up to about eight steps at one k-point, with the channel's inner planes held, and lined up the two sides by the potentials at their atoms. The insulator's edges are medians over 6 cells of the glass alone, which PET-MAD quenched and r²SCAN relaxed. They are from PBE0 with 1/ε∞ of exact exchange, in one snapshot of PET-MAD's zero-point and 300 K vibrations. The channel's edges are HSE06's at r²SCAN's lattice, with the valence edge raised as spin–orbit coupling raises r²SCAN's. The code is our DFT code, but for the channel's lattice and spin–orbit shift and the glass's ε∞, which are VASP's.", "check_against_measurements": {"summary": "This method failed its check, against internal photoemission from one group on 12 channels and photoemission from seven groups on silicon. Between channels, a change in the insulator's conduction edge over the channel's valence edge was 0.68 eV off (root mean square), where 0.5 was allowed and predicting no change gives 0.70. A change of insulator was 0.69 eV off for electrons, against 0.64, and 0.87 for holes, against 0.92. Without silica, both were about twice as far off as predicting no change. Against internal photoemission, the conduction edges of insulators other than silica lay 0.5 eV too low on silicon, on average, and 0.5 eV too high on germanium. Barriers for holes were 0.7 eV too high on average, and Al₂O₃'s and HfO₂'s on silicon 0.9 to 2.3 eV too high. Nine of the alloy channels weren't compared, SiGe among them. The channel's gap, which the barrier for electrons subtracts, is unchecked, as are the density, the permittivity and the bonds.", "properties": {}}, "caveats": ["The potential feels no long-range field, and it sets where the ions near the interface end up, and so the interface's dipole. Melting eight pairs again in r²SCAN moved their mean barriers by up to 0.7 eV, and the standard errors leave that out.", "A stack has a gap if r²SCAN gives it over 0.3 eV at its one k-point. The others are averaged in, and the mean is unsound if they are the majority.", "By our own rule, a cell is partly crystallised if its cations' strongest Bragg peak is over half a perfect crystal's. Glassy ones have 0.15 to 0.4 of it, and some lie between.", "The hybrid's gaps of these glasses can miss those of real films by about 2 eV either way. Silica's is 9.9 eV against a measured 8.9 (Afanas'ev and Stesmans, 2000)."], "against_photoemission": "This very pair wasn't compared. In the check's TiO₂ on Si, the barrier for holes is 1.13 eV above one group's measured value. In the check's Y₂O₃ on Si, the insulator's conduction edge over the channel's valence edge is 0.13 eV below the median of 2 series of measurements (whose values span 0.4 eV), and the barrier for holes is 0.14 eV below the median of 2 series of measurements (whose values span 0.8 eV). This design may miss by another amount.", "this_stack": {"electron_barrier_ev": 0.727, "hole_barrier_ev": 3.377, "r2scan_gap_at_one_k_point_ev": 0.752}, "mean_of_all_stacks": {"electron_barrier_ev": 0.731, "hole_barrier_ev": 3.373, "percent_with_a_gap": 100.0}, "partly_crystallised": false, "strongest_bragg_peak_of_the_cations": 0.238, "mean_atom_of_the_channel_faces": {"bonds_to_insulator_anions": 2.0, "bonds_to_insulator_cations": 0.0, "bonds_along_the_face": 0.0, "share_with_under_four_bonds": 0.0}, "largest_force_left_ev_angstrom": 0.095, "quench_ps": 13.8, "structure_from_learned_potential": {"lattice_angstrom": [[10.88, 0.0, 0.0], [0.0, 10.88, 0.0], [0.0, 0.0, 29.869]], "sites_fractional": [["Si", 0.028, 0.0047, 0.4561], ["Si", 0.2247, 0.2256, 0.4577], ["Si", 0.9789, 0.4815, 0.4508], ["Si", 0.273, 0.7614, 0.4552], ["Si", 0.4684, 0.9825, 0.4611], ["Si", 0.7828, 0.2663, 0.4601], ["Si", 0.5265, 0.517, 0.4605], ["Si", 0.7442, 0.719, 0.4607], ["Si", 0.1248, 0.3699, 0.4101], ["Si", 0.373, 0.1243, 0.4123], ["Si", 0.1294, 0.8667, 0.409], ["Si", 0.3822, 0.6179, 0.4116], ["Si", 0.6289, 0.3684, 0.4152], ["Si", 0.8806, 0.1193, 0.4131], ["Si", 0.6309, 0.8773, 0.4184], ["Si", 0.8699, 0.6206, 0.4068], ["Si", 0.9991, 0.2463, 0.3646], ["Si", 0.2505, 0.9998, 0.3644], ["Si", 0.9986, 0.7476, 0.3641], ["Si", 0.2509, 0.4986, 0.3657], ["Si", 0.5007, 0.2498, 0.3671], ["Si", 0.7491, 0.999, 0.3677], ["Si", 0.5046, 0.7532, 0.3673], ["Si", 0.7436, 0.4943, 0.3641], ["Si", 0.125, 0.125, 0.3187], ["Si", 0.375, 0.375, 0.3187], ["Si", 0.125, 0.625, 0.3187], ["Si", 0.375, 0.875, 0.3187], ["Si", 0.625, 0.125, 0.3187], ["Si", 0.875, 0.375, 0.3187], ["Si", 0.625, 0.625, 0.3187], ["Si", 0.875, 0.875, 0.3187], ["Si", 0.0, 0.0, 0.2732], ["Si", 0.25, 0.25, 0.2732], ["Si", 0.0, 0.5, 0.2732], ["Si", 0.25, 0.75, 0.2732], ["Si", 0.5, 0.0, 0.2732], ["Si", 0.75, 0.25, 0.2732], ["Si", 0.5, 0.5, 0.2732], ["Si", 0.75, 0.75, 0.2732], ["Si", 0.125, 0.375, 0.2276], ["Si", 0.375, 0.125, 0.2276], ["Si", 0.125, 0.875, 0.2276], ["Si", 0.375, 0.625, 0.2276], ["Si", 0.625, 0.375, 0.2276], ["Si", 0.875, 0.125, 0.2276], ["Si", 0.625, 0.875, 0.2276], ["Si", 0.875, 0.625, 0.2276], ["Si", 0.0, 0.25, 0.1821], ["Si", 0.25, 0.0, 0.1821], ["Si", 0.0, 0.75, 0.1821], ["Si", 0.25, 0.5, 0.1821], ["Si", 0.5, 0.25, 0.1821], ["Si", 0.75, 0.0, 0.1821], ["Si", 0.5, 0.75, 0.1821], ["Si", 0.75, 0.5, 0.1821], ["Si", 0.125, 0.125, 0.1366], ["Si", 0.375, 0.375, 0.1366], ["Si", 0.125, 0.625, 0.1366], ["Si", 0.375, 0.875, 0.1366], ["Si", 0.625, 0.125, 0.1366], ["Si", 0.875, 0.375, 0.1366], ["Si", 0.625, 0.625, 0.1366], ["Si", 0.875, 0.875, 0.1366], ["Si", 0.0061, 0.9935, 0.0888], ["Si", 0.2524, 0.2496, 0.0902], ["Si", 0.9999, 0.5005, 0.0917], ["Si", 0.2496, 0.7486, 0.0867], ["Si", 0.5015, 0.9965, 0.0915], ["Si", 0.7575, 0.245, 0.0939], ["Si", 0.4979, 0.5018, 0.0886], ["Si", 0.7504, 0.7465, 0.0888], ["Si", 0.1321, 0.3842, 0.0467], ["Si", 0.3825, 0.1254, 0.0457], ["Si", 0.1217, 0.8702, 0.0367], ["Si", 0.3737, 0.6216, 0.0378], ["Si", 0.6328, 0.3676, 0.0506], ["Si", 0.8827, 0.126, 0.0468], ["Si", 0.6186, 0.8679, 0.0439], ["Si", 0.8745, 0.6158, 0.043], ["Si", 0.9983, 0.2708, 0.0036], ["Si", 0.2838, 0.9852, 0.9986], ["Si", 0.0044, 0.7137, 0.9906], ["Si", 0.225, 0.5141, 0.9912], ["Si", 0.5342, 0.2306, 0.0033], ["Si", 0.7298, 0.0201, 0.0068], ["Si", 0.4813, 0.7649, 0.9904], ["Si", 0.7682, 0.4607, 0.001], ["O", 0.2588, 0.2647, 0.8187], ["Y", 0.7666, 0.6428, 0.9015], ["Y", 0.7559, 0.7492, 0.5875], ["O", 0.2903, 0.8171, 0.874], ["Ti", 0.9029, 0.9329, 0.9194], ["O", 0.1164, 0.4585, 0.5738], ["O", 0.7912, 0.9294, 0.565], ["O", 0.0121, 0.0399, 0.6451], ["O", 0.5562, 0.7279, 0.5783], ["O", 0.0373, 0.5554, 0.4913], ["O", 0.8545, 0.4761, 0.8807], ["O", 0.4158, 0.8652, 0.6865], ["O", 0.9857, 0.2245, 0.5455], ["Ti", 0.3659, 0.593, 0.7703], ["Ti", 0.6022, 0.134, 0.7665], ["O", 0.7424, 0.4246, 0.5702], ["Y", 0.6323, 0.1343, 0.6562], ["O", 0.0914, 0.8825, 0.8127], ["Y", 0.9159, 0.3047, 0.9079], ["Y", 0.5139, 0.8568, 0.7546], ["O", 0.3116, 0.9355, 0.7749], ["Y", 0.8008, 0.4758, 0.811], ["O", 0.4732, 0.4898, 0.5099], ["O", 0.7375, 0.2235, 0.7984], ["O", 0.2826, 0.982, 0.6303], ["O", 0.4151, 0.1715, 0.6585], ["O", 0.7173, 0.8224, 0.7456], ["Ti", 0.5822, 0.5169, 0.7135], ["O", 0.9977, 0.9361, 0.5032], ["O", 0.2134, 0.3901, 0.6649], ["Ti", 0.1008, 0.3694, 0.8056], ["Ti", 0.9918, 0.9178, 0.6884], ["Ti", 0.2445, 0.8155, 0.8105], ["O", 0.6969, 0.4903, 0.9543], ["O", 0.6269, 0.6276, 0.4691], ["O", 0.5422, 0.2215, 0.5843], ["O", 0.4817, 0.0418, 0.5112], ["O", 0.9302, 0.6357, 0.5863], ["O", 0.7858, 0.1541, 0.6], ["Ti", 0.0133, 0.526, 0.6183], ["Y", 0.423, 0.6474, 0.8783], ["Ti", 0.2944, 0.5314, 0.6494], ["O", 0.9453, 0.5228, 0.6792], ["O", 0.0161, 0.2297, 0.7897], ["O", 0.593, 0.0092, 0.8052], ["Y", 0.6554, 0.0687, 0.5475], ["Y", 0.7339, 0.0802, 0.8562], ["Ti", 0.8413, 0.2968, 0.5745], ["O", 0.3449, 0.5096, 0.8308], ["O", 0.0673, 0.2426, 0.9561], ["O", 0.2337, 0.136, 0.716], ["O", 0.3743, 0.8715, 0.9825], ["O", 0.5226, 0.7174, 0.9411], ["O", 0.47, 0.2319, 0.7757], ["O", 0.3756, 0.4978, 0.5958], ["O", 0.8949, 0.0947, 0.9], ["Y", 0.1563, 0.0737, 0.7884], ["Y", 0.5628, 0.4097, 0.6015], ["O", 0.0708, 0.9062, 0.9221], ["O", 0.5002, 0.3108, 0.9594], ["Y", 0.8794, 0.8242, 0.7994], ["O", 0.2304, 0.7162, 0.5053], ["O", 0.8603, 0.0259, 0.803], ["O", 0.2538, 0.2732, 0.5094], ["O", 0.2049, 0.6717, 0.7825], ["Y", 0.9647, 0.0197, 0.5731], ["O", 0.5871, 0.5232, 0.8773], ["Ti", 0.401, 0.3478, 0.8188], ["Y", 0.0227, 0.7272, 0.5244], ["Y", 0.0922, 0.5921, 0.7271], ["Ti", 0.1337, 0.3043, 0.5535], ["O", 0.1297, 0.1116, 0.4679], ["O", 0.9941, 0.0328, 0.7339], ["O", 0.8072, 0.8732, 0.875], ["O", 0.8687, 0.8346, 0.6556], ["O", 0.1437, 0.6239, 0.6416], ["O", 0.881, 0.362, 0.9841], ["Y", 0.2372, 0.2681, 0.9075], ["Y", 0.0758, 0.2216, 0.6672], ["O", 0.5198, 0.6552, 0.7356], ["O", 0.5144, 0.0504, 0.7187], ["O", 0.785, 0.6634, 0.8268], ["O", 0.4491, 0.3104, 0.8752], ["O", 0.2661, 0.0579, 0.9502], ["O", 0.7035, 0.2675, 0.8936], ["Ti", 0.2025, 0.825, 0.6287], ["O", 0.6445, 0.8049, 0.6558], ["O", 0.4633, 0.4475, 0.7621], ["O", 0.9894, 0.4881, 0.787], ["O", 0.3776, 0.8643, 0.4688], ["O", 0.2691, 0.4458, 0.9461], ["O", 0.8808, 0.3781, 0.4696], ["O", 0.7244, 0.4387, 0.7413], ["O", 0.2048, 0.4204, 0.7575], ["Ti", 0.3541, 0.0324, 0.688], ["O", 0.6305, 0.1215, 0.9872], ["O", 0.9153, 0.737, 0.9473], ["O", 0.1978, 0.0778, 0.8648], ["O", 0.4697, 0.4507, 0.6725], ["O", 0.7099, 0.5887, 0.678], ["O", 0.4237, 0.727, 0.8077], ["O", 0.6874, 0.3335, 0.659], ["Ti", 0.8697, 0.1488, 0.7608], ["O", 0.7364, 0.1166, 0.7218], ["Y", 0.3718, 0.1192, 0.584], ["Ti", 0.5902, 0.3761, 0.9106], ["Ti", 0.5004, 0.8305, 0.63], ["O", 0.0859, 0.3504, 0.869], ["O", 0.5334, 0.9867, 0.6077], ["Ti", 0.8204, 0.4025, 0.6891], ["O", 0.8146, 0.7343, 0.5082], ["O", 0.9432, 0.3515, 0.6228], ["O", 0.1181, 0.6179, 0.9788], ["O", 0.9383, 0.7496, 0.7314], ["O", 0.3416, 0.7373, 0.6137], ["O", 0.7961, 0.9515, 0.9659], ["O", 0.7492, 0.2122, 0.5094], ["Ti", 0.7806, 0.7431, 0.6983], ["Ti", 0.2145, 0.9546, 0.9019], ["O", 0.3001, 0.5952, 0.7086], ["Y", 0.3916, 0.644, 0.5472], ["Y", 0.3498, 0.3197, 0.7162], ["O", 0.1388, 0.8416, 0.6862], ["O", 0.9163, 0.2788, 0.7105], ["O", 0.0948, 0.8472, 0.5843], ["O", 0.1886, 0.2082, 0.5979]]}, "structure_after_r2scan": {"lattice_angstrom": [[10.88, 0.0, 0.0], [0.0, 10.88, 0.0], [0.0, 0.0, 29.869]], "sites_fractional": [["Si", 0.0286, 0.0114, 0.455], ["Si", 0.2239, 0.2314, 0.4596], ["Si", 0.9753, 0.4893, 0.4504], ["Si", 0.2714, 0.7704, 0.4539], ["Si", 0.4672, 0.9894, 0.46], ["Si", 0.7817, 0.2742, 0.4571], ["Si", 0.5249, 0.524, 0.4599], ["Si", 0.7412, 0.7256, 0.4567], ["Si", 0.1241, 0.375, 0.4119], ["Si", 0.3715, 0.1312, 0.4125], ["Si", 0.1267, 0.8712, 0.4081], ["Si", 0.3798, 0.6232, 0.4118], ["Si", 0.6251, 0.373, 0.4148], ["Si", 0.8812, 0.1246, 0.4127], ["Si", 0.6291, 0.8836, 0.4177], ["Si", 0.8684, 0.6245, 0.405], ["Si", 0.0021, 0.2499, 0.3647], ["Si", 0.2516, 0.0026, 0.3643], ["Si", 0.9993, 0.7489, 0.3631], ["Si", 0.2512, 0.4998, 0.3659], ["Si", 0.501, 0.2511, 0.3663], ["Si", 0.7508, 0.0016, 0.367], ["Si", 0.5044, 0.755, 0.367], ["Si", 0.7433, 0.495, 0.3635], ["Si", 0.125, 0.125, 0.3187], ["Si", 0.375, 0.375, 0.3187], ["Si", 0.125, 0.625, 0.3187], ["Si", 0.375, 0.875, 0.3187], ["Si", 0.625, 0.125, 0.3187], ["Si", 0.875, 0.375, 0.3187], ["Si", 0.625, 0.625, 0.3187], ["Si", 0.875, 0.875, 0.3187], ["Si", 0.0, 0.0, 0.2732], ["Si", 0.25, 0.25, 0.2732], ["Si", 0.0, 0.5, 0.2732], ["Si", 0.25, 0.75, 0.2732], ["Si", 0.5, 0.0, 0.2732], ["Si", 0.75, 0.25, 0.2732], ["Si", 0.5, 0.5, 0.2732], ["Si", 0.75, 0.75, 0.2732], ["Si", 0.125, 0.375, 0.2276], ["Si", 0.375, 0.125, 0.2276], ["Si", 0.125, 0.875, 0.2276], ["Si", 0.375, 0.625, 0.2276], ["Si", 0.625, 0.375, 0.2276], ["Si", 0.875, 0.125, 0.2276], ["Si", 0.625, 0.875, 0.2276], ["Si", 0.875, 0.625, 0.2276], ["Si", 0.0, 0.25, 0.1821], ["Si", 0.25, 0.0, 0.1821], ["Si", 0.0, 0.75, 0.1821], ["Si", 0.25, 0.5, 0.1821], ["Si", 0.5, 0.25, 0.1821], ["Si", 0.75, 0.0, 0.1821], ["Si", 0.5, 0.75, 0.1821], ["Si", 0.75, 0.5, 0.1821], ["Si", 0.125, 0.125, 0.1366], ["Si", 0.375, 0.375, 0.1366], ["Si", 0.125, 0.625, 0.1366], ["Si", 0.375, 0.875, 0.1366], ["Si", 0.625, 0.125, 0.1366], ["Si", 0.875, 0.375, 0.1366], ["Si", 0.625, 0.625, 0.1366], ["Si", 0.875, 0.875, 0.1366], ["Si", 0.0041, 0.9958, 0.0887], ["Si", 0.2497, 0.2521, 0.0902], ["Si", 0.9971, 0.5029, 0.0912], ["Si", 0.2475, 0.7512, 0.0865], ["Si", 0.4999, 0.9977, 0.0915], ["Si", 0.7551, 0.2471, 0.0936], ["Si", 0.4963, 0.5033, 0.0888], ["Si", 0.7487, 0.7476, 0.0888], ["Si", 0.1294, 0.387, 0.046], ["Si", 0.3784, 0.1266, 0.0459], ["Si", 0.1178, 0.8728, 0.036], ["Si", 0.3732, 0.6258, 0.0381], ["Si", 0.6275, 0.3681, 0.05], ["Si", 0.8808, 0.1285, 0.0463], ["Si", 0.618, 0.8701, 0.0437], ["Si", 0.8695, 0.6173, 0.0418], ["Si", 0.9926, 0.2757, 0.0032], ["Si", 0.2808, 0.9864, 0.9986], ["Si", 0.0008, 0.718, 0.9907], ["Si", 0.2228, 0.5227, 0.9924], ["Si", 0.5289, 0.2297, 0.0032], ["Si", 0.7273, 0.0234, 0.0071], ["Si", 0.4798, 0.7697, 0.9909], ["Si", 0.7626, 0.4599, 0.0004], ["O", 0.2544, 0.287, 0.8014], ["Y", 0.7583, 0.6452, 0.9036], ["Y", 0.744, 0.7545, 0.5767], ["O", 0.278, 0.8257, 0.8742], ["Ti", 0.8949, 0.9378, 0.9183], ["O", 0.1401, 0.4974, 0.5705], ["O", 0.7934, 0.9396, 0.5657], ["O", 0.0091, 0.0888, 0.6429], ["O", 0.5421, 0.7594, 0.569], ["O", 0.0275, 0.5658, 0.4915], ["O", 0.8494, 0.4788, 0.8821], ["O", 0.4174, 0.8838, 0.6829], ["O", 0.9916, 0.2292, 0.5367], ["Ti", 0.3611, 0.6133, 0.7719], ["Ti", 0.5952, 0.1457, 0.7654], ["O", 0.745, 0.4393, 0.5681], ["Y", 0.628, 0.1469, 0.655], ["O", 0.0808, 0.8948, 0.8117], ["Y", 0.918, 0.3048, 0.9051], ["Y", 0.5005, 0.876, 0.7543], ["O", 0.3039, 0.9428, 0.7773], ["Y", 0.7922, 0.4802, 0.813], ["O", 0.473, 0.4987, 0.5099], ["O", 0.7311, 0.229, 0.7993], ["O", 0.2884, 0.9945, 0.6226], ["O", 0.4156, 0.1922, 0.6549], ["O", 0.7071, 0.8348, 0.7456], ["Ti", 0.5724, 0.5345, 0.7161], ["O", 0.996, 0.9458, 0.5026], ["O", 0.2233, 0.4063, 0.6567], ["Ti", 0.0868, 0.3684, 0.8036], ["Ti", 0.9955, 0.9682, 0.6835], ["Ti", 0.2309, 0.8248, 0.8112], ["O", 0.687, 0.4891, 0.954], ["O", 0.6289, 0.631, 0.4684], ["O", 0.5431, 0.2328, 0.5812], ["O", 0.4803, 0.0517, 0.5102], ["O", 0.9275, 0.6542, 0.5856], ["O", 0.7899, 0.1758, 0.5947], ["Ti", 0.0228, 0.5422, 0.6127], ["Y", 0.4122, 0.654, 0.8802], ["Ti", 0.2975, 0.5508, 0.6483], ["O", 0.9537, 0.4948, 0.673], ["O", 0.9949, 0.2322, 0.7971], ["O", 0.5775, 0.0215, 0.8045], ["Y", 0.6543, 0.0766, 0.5468], ["Y", 0.7225, 0.0826, 0.8551], ["Ti", 0.841, 0.3078, 0.5626], ["O", 0.3309, 0.5217, 0.8291], ["O", 0.0631, 0.248, 0.9556], ["O", 0.2371, 0.144, 0.7131], ["O", 0.3737, 0.8761, 0.9814], ["O", 0.521, 0.722, 0.9409], ["O", 0.4734, 0.2532, 0.7747], ["O", 0.3901, 0.5151, 0.5973], ["O", 0.8844, 0.1, 0.8981], ["Y", 0.1569, 0.0863, 0.7853], ["Y", 0.5666, 0.4183, 0.6003], ["O", 0.0642, 0.9236, 0.919], ["O", 0.4876, 0.3034, 0.958], ["Y", 0.8677, 0.8232, 0.7994], ["O", 0.2244, 0.7278, 0.504], ["O", 0.8409, 0.023, 0.7997], ["O", 0.2495, 0.2758, 0.5122], ["O", 0.1972, 0.6819, 0.7802], ["Y", 0.9657, 0.0385, 0.5709], ["O", 0.5742, 0.525, 0.8771], ["Ti", 0.3962, 0.3622, 0.8173], ["Y", 0.0215, 0.7402, 0.523], ["Y", 0.0794, 0.586, 0.7256], ["Ti", 0.1234, 0.3252, 0.5568], ["O", 0.1361, 0.1111, 0.4672], ["O", 0.9952, 0.0565, 0.7352], ["O", 0.7981, 0.8782, 0.8741], ["O", 0.8641, 0.8772, 0.6661], ["O", 0.1393, 0.641, 0.6453], ["O", 0.8754, 0.3635, 0.9821], ["Y", 0.24, 0.2777, 0.9136], ["Y", 0.0626, 0.2777, 0.6704], ["O", 0.5039, 0.6757, 0.7345], ["O", 0.5056, 0.068, 0.7173], ["O", 0.7715, 0.6666, 0.8294], ["O", 0.4304, 0.3175, 0.8744], ["O", 0.2631, 0.0628, 0.9502], ["O", 0.6925, 0.2736, 0.8919], ["Ti", 0.2017, 0.8413, 0.6283], ["O", 0.6451, 0.7924, 0.6474], ["O", 0.4529, 0.4654, 0.7634], ["O", 0.9835, 0.4969, 0.7905], ["O", 0.3772, 0.8709, 0.4687], ["O", 0.2705, 0.4601, 0.9462], ["O", 0.8757, 0.3872, 0.4701], ["O", 0.7029, 0.4425, 0.7455], ["O", 0.1384, 0.3849, 0.7383], ["Ti", 0.3522, 0.0526, 0.6809], ["O", 0.6278, 0.1236, 0.9867], ["O", 0.9145, 0.7432, 0.9462], ["O", 0.2051, 0.0953, 0.8625], ["O", 0.4729, 0.4665, 0.6737], ["O", 0.7163, 0.5933, 0.6847], ["O", 0.4181, 0.7404, 0.8101], ["O", 0.6884, 0.3445, 0.658], ["Ti", 0.8579, 0.1555, 0.7616], ["O", 0.7276, 0.1242, 0.7213], ["Y", 0.3662, 0.142, 0.5768], ["Ti", 0.5805, 0.379, 0.911], ["Ti", 0.5009, 0.8423, 0.6263], ["O", 0.0955, 0.3507, 0.8677], ["O", 0.5428, 0.0016, 0.6084], ["Ti", 0.8016, 0.4196, 0.6934], ["O", 0.8126, 0.7468, 0.5041], ["O", 0.976, 0.365, 0.6031], ["O", 0.115, 0.6233, 0.9782], ["O", 0.9151, 0.7188, 0.7344], ["O", 0.3389, 0.7427, 0.6151], ["O", 0.7904, 0.955, 0.965], ["O", 0.7487, 0.2222, 0.5076], ["Ti", 0.7784, 0.7592, 0.6997], ["Ti", 0.2095, 0.9698, 0.9], ["O", 0.2897, 0.5796, 0.7127], ["Y", 0.3823, 0.6514, 0.5452], ["Y", 0.335, 0.3363, 0.7162], ["O", 0.136, 0.8761, 0.6836], ["O", 0.8943, 0.2906, 0.7137], ["O", 0.0895, 0.8641, 0.5854], ["O", 0.1897, 0.2277, 0.597]]}, "definitions": "The barrier for holes is the channel's valence edge less the insulator's, and that for electrons is the insulator's conduction edge less the channel's. By our own rule, the glass's valence edge passes over one filled level for every 20 anions, which in oxides usually puts it 0.2 to 0.7 eV under the highest, and with nitrogen can put it further. Its conduction edge passes over up to as many empty levels that are spread over fewer than ten atoms.", "run_times": ["r²SCAN and HSE06 on the channel's crystal in our DFT code (8 atoms): 26 s on 16 vCPUs (Intel Xeon).", "melt, quench and vibrations of the glass with PET-MAD, 6 runs (99 atoms): 2,020 to 2,360 s each on 4 vCPUs (AMD EPYC).", "r²SCAN relaxation of the glass in our DFT code, 6 runs (99 atoms): 101 to 805 s each on 16 vCPUs (AMD EPYC, Intel Xeon).", "levels of the glass in our DFT code, once with HSE06 and twice with dielectric-dependent PBE0, 6 runs (99 atoms): 215 to 1,195 s each on 16 vCPUs (AMD EPYC, Intel Xeon).", "melt and quench of the insulator on the channel with PET-MAD, 10 runs (214 atoms): 1,303 to 2,255 s each on 16 vCPUs (AMD EPYC).", "r²SCAN relaxation of the stack in our DFT code, 10 runs (214 atoms): 120 to 254 s each on 16 vCPUs (AMD EPYC, Intel Xeon)."]}